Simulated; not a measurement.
{"formula": "Eu2GaO3F", "space_group": "P4/nmm", "property": "orbital make-up of the electronic states", "method": {"name": "r²SCAN, with Löwdin's projections of the states", "program": "our DFT code", "known_error": "In our tests on 61 crystals, our DFT code and VASP agreed within 0.05 eV on a centre and 1 point on a share nine times in ten, but another choice of orbitals often changes a share by 10 to 60% of itself, and typically moves a centre by 0.1 eV, or by 0.3 for an early metal's d and 0.7 for a metal's p."}, "notes": ["Our DFT code projects the states on free atoms' orbitals, made orthogonal by Löwdin's method, and our own script averages over energy, so counts and shares are approximate.", "A shell's centre is the mean energy of the middle 80% of its filled states, over all its element's atoms, and its marks are the means around their 10% and 90% points. Its count includes its share of the bonds, so a formally empty shell has one too.", "What a shell has below the lowest energy that is counted, as in the 2s bands of N, O and F, is left out, so its count can be short.", "Energies are from the Fermi level, and states are counted down to −12 eV, or −17 for Ga 4s. A shell may have gaps between its marks, so its centre is a mean and needn't be a level. Weight in a distant band can pull a mark far out, and the centre too.", "Densities of states are of both spins, and are converged to about 5%, except beside narrow peaks and in dips. Those at the Fermi level are averaged over about 0.1 eV, so beside a steep edge they take in its tail.", "The rest of the states lies in shells that aren't named, such as most elements' outer s, or in no orbital, as between the atoms. Most metals' empty p shells aren't projected on, so their neighbours' counts and shares take in part of that weight.", "The d shell of Eu is wide enough to take in part of the neighbours' states, so its weight in the filled states and at the Fermi level can be too high.", "These states are calculated without spin–orbit coupling, which would split Eu 4f.", "The remaining notes are on the crystal's structure and ground state.", "r²SCAN can make the volume of a compound of divalent Eu 5% too small.", "r²SCAN can choose the wrong magnetic order in a metal."], "caution": "The crystal's structure or ground state is in some doubt; see the notes after the results.", "structure": {"origin_choice": 2, "cell": {"a": 3.812, "c": 13.111}, "sites": [["Eu", "2c", 0.25, 0.25, 0.1019], ["Eu", "2c", 0.25, 0.25, 0.3786], ["Ga", "2c", 0.25, 0.25, 0.7729], ["O", "2c", 0.25, 0.25, 0.9172], ["O", "4f", 0.75, 0.25, 0.2544], ["F", "2c", 0.25, 0.25, 0.5691]], "relaxed_in": "r²SCAN", "starting_structure": "a calculated one from the Open Quantum Materials Database"}, "values": {"filled_shells": {"Eu 5d": {"electrons_per_atom": 0.8, "centre_eV": -6.23, "lower_mark_eV": -8.5, "upper_mark_eV": -3.0}, "Eu 4f": {"electrons_per_atom": 6.9, "centre_eV": -0.21, "lower_mark_eV": -0.3, "upper_mark_eV": -0.1}, "Ga 4s": {"electrons_per_atom": 0.5, "centre_eV": -9.55, "lower_mark_eV": -11.0, "upper_mark_eV": -6.8}, "Ga 4p": {"electrons_per_atom": 0.7, "centre_eV": -7.36, "lower_mark_eV": -9.2, "upper_mark_eV": -5.6}, "O 2p": {"electrons_per_atom": 4.9, "centre_eV": -5.73, "lower_mark_eV": -8.2, "upper_mark_eV": -4.5}, "F 2p": {"electrons_per_atom": 5.6, "centre_eV": -7.8, "lower_mark_eV": -8.2, "upper_mark_eV": -7.1}}, "states_at_the_fermi_level_per_eV_per_atom": null, "mean_states_per_eV_per_atom_in_ranges_from_the_fermi_level": {"−1.5 to 0 eV": 1.33, "−0.3 to 0 eV": 5.6, "0 to 0.3 eV": 0.04, "0 to 1.5 eV": 0.063}, "shares_at_the_fermi_level_percent": {"Eu 4f": 96, "O 2p": 1, "Eu 5d": 1, "the rest": 1}, "states_at_the_fermi_level_per_eV_per_atom_of_its_element": null}, "ground_state": {"method": "r²SCAN", "program": "our DFT code", "energy_above_hull_meV_per_atom": 92, "magnetic_order": "ferromagnetic", "kind_of_order_is_decided_in_this_method": false}, "notes_on_the_results": {"notes": ["No value is given for the states at the Fermi level, since the states vary too steeply with energy there for an average to describe them.", "Within 1.5 eV of the Fermi level the density of states, per eV and atom and averaged over about 0.1 eV, is highest (6.78) at −0.20 eV. It stays above half of that from −0.33 to −0.08 eV. Unaveraged, it is under 0.002, as in a gap or a very light band, from about −3.79 to −0.59 eV.", "The remaining notes are on the crystal's structure and ground state.", "Going by its formulas, the lowest mixture of competing phases holds more trivalent Eu than the crystal does. r²SCAN binds that ion too weakly, and so puts the crystal too low against that mixture.", "The magnetic order is undecided, since the lowest states are too close to rank with confidence.", "r²SCAN puts europium's filled 4f states too high, which often closes a gap, and then makes its magnetic order unreliable. In that functional the crystal's electrons nearly fill whole bands, so the real one may well be a semiconductor."]}, "run_times": {"this_property": ["Our DFT code, r²SCAN single point with density of states (14 atoms, 243 k-points, 1,445-point k-mesh for the density of states, spin-polarised): 57 s on 16 vCPUs (Intel Xeon)."]}}